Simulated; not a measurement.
{"formula": "SrMgAl", "space_group": "Pnma", "property": "electric field gradients and quadrupole couplings", "method": {"name": "r²SCAN", "program": "dft", "known_error": "In our tests on 74 crystals, 83 quadrupole couplings of various elements lay typically 10% from the measured ones, and within 25% four times in five, though small ones can be far off."}, "notes": ["The gradients are for atoms at rest. Vzz is the tensor's principal value of largest size. A coupling is the size of eQVzz/h, for the isotope's tabulated quadrupole moment Q (Stone, IAEA, INDC(NDS)-0833, 2021)."], "caution": "Some of these results are doubtful; see the notes after them.", "structure": {"cell": {"a": 8.135, "b": 4.949, "c": 8.6}, "sites": [["Sr", "4c", 0.0041, 0.25, 0.1921], ["Mg", "4c", 0.1616, 0.25, 0.5717], ["Al", "4c", 0.2956, 0.25, 0.8973]], "relaxed_in": "r²SCAN", "starting_structure": "a calculated one from the Alexandria database"}, "values": {"sites": {"Sr": {"Vzz_1e21_V_per_m2": 3.19, "asymmetry": 0.33, "isotope": "87Sr", "quadrupole_coupling_size_MHz": 23.5, "highest_NQR_line_MHz": 3.89}, "Mg": {"Vzz_1e21_V_per_m2": 0.46, "asymmetry": 0.25, "isotope": "25Mg", "quadrupole_coupling_size_MHz": 2.23, "highest_NQR_line_MHz": 0.66}, "Al": {"Vzz_1e21_V_per_m2": 0.95, "asymmetry": 0.79, "Vzz_axis": "at 69° to its shortest bond (to Mg)", "isotope": "27Al", "quadrupole_coupling_size_MHz": 3.37, "highest_NQR_line_MHz": 0.924}}}, "ground_state": {"method": "r²SCAN", "program": "dft", "energy_above_hull_meV_per_atom": 47, "magnetic_order": "none"}, "notes_on_the_results": {"notes": ["By Löwdin's projections, Al's p orbital along the axis of Vzz holds 0.95 electrons, and the two across it 1.01 each on average. These counts move charge from anions to cations, so they compare only between sites with like neighbours, and to about 0.03 electron. In our tests an imbalance of under 0.2 electron followed the gradient poorly.", "At Sr and Mg, a coarser mesh of k-points may change the gradient by up to a quarter, or by 0.04 × 10²¹ V/m² where it is small.", "The remaining notes are on the crystal's structure and ground state.", "Another structure of this formula, one from Alexandria in space group Imma, lies 11 meV per atom below the crystal."]}, "run_times": {"this_property": ["r²SCAN single point with electric field gradients (12 atoms, 588 k-points): 11 s on 16 vCPUs (Intel Xeon).", "r²SCAN single point with electric field gradients (12 atoms, 240 k-points): 18 s on 4 vCPUs (Intel Xeon).", "r²SCAN single point (12 atoms, 240 k-points): 27 s on 4 vCPUs (Intel Xeon).", "Together these used 5.9 vCPU-minutes."]}}